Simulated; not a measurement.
{"fragment": "Al(acac)", "formula": "AlC5H7O2", "abbreviations": {"acac": "acetylacetonate, C5H7O2"}, "face": "IrAl(110)", "about": "Part of a network of reactions for the thermal atomic layer deposition of IrAl on itself. The slab was cut from the crystal at rev-vdW-DF2's lattice (a = 3.006 Å), and is 6.5 Å thick, with its lowest 50% of atoms held and Al and Ir outermost. In rev-vdW-DF2 it had the lowest surface energy, by only 1 to 3%, of 8 endings of 5 low-index faces that aren't polar, each in its smallest cell, at chemical potentials midway between those of the film's equilibria with its two neighbouring solids. In rev-vdW-DF2's tests of this slab with Cl, CO and an adatom, a finer k-mesh than the energies' moved an energy of adsorption by up to 0.04 eV (2.2%), a wider cell (where the site was the same) by 0.02 eV (1.0%), and more held layers by 0.08 eV (4.1%), where the percentages are of those energies' mean size.", "method": "Plane-wave PAW DFT. rev-vdW-DF2 made the structures and vibrations, from starts that learned potentials proposed, and r²SCAN+rVV10, optB88-vdW and RPBE are single points on those structures. optB88-vdW is close kin to rev-vdW-DF2, so their agreement shows little, and RPBE has no dispersion, so it binds large fragments too weakly. A star marks what is adsorbed. Each fragment is alone in its cell on a clean face, where a film that grows is crowded and rough. Energies are electronic, with no zero-point energy unless they say so. The slab is Al32Ir32, with its lowest 32 atoms held, in a cell of 1.02 nm² by 27.5 Å, with a dipole correction. Its k-mesh is 2×2 shifted for structures and 3×3 for energies, which are extrapolated from a Gaussian smearing of 0.2 eV. Each energy had a search for lower electronic states. rev-vdW-DF2's also tested for a magnet, and the other methods have spin only where it found one. Free molecules and solids were relaxed in rev-vdW-DF2 too, in cells and meshes of their own, and each method has one cutoff for them and the slab. Atoms count as bonded within 1.22 times the sum of their covalent radii plus 0.1 Å, and hollows of different stacking aren't told apart. Wavenumbers are with the slab held still, so by the reduced mass the stretch of a bond to one of its atoms is too low, by up to about half where that atom is much the lighter.", "search": "The learned potential PET-MAD relaxed 112 starts, which were made by docking it at random sites. It then tried 96 changes to the lowest. Another learned potential relaxed 144 more starts. DFT relaxed 5 of the proposed structures.", "known_errors": ["Against 9 binding energies of H, O and small molecules on Ru, Rh and Ir, derived from measurements, the mean absolute error was 0.33 eV (29% of the mean size) in rev-vdW-DF2, 0.49 (43%) in r²SCAN+rVV10, 0.33 (29%) in optB88-vdW and 0.29 (25%) in RPBE. In rev-vdW-DF2, all of them were too strong. RPBE's error is mostly that of NH₃ and two alkanes, which it binds too weakly or not at all. In rev-vdW-DF2, 7 differences between them of over 0.2 eV (0.61 on average) were 25% off, and 100% had the right sign. So rev-vdW-DF2 missed our pass mark (0.2 eV and 25%, with differences under 50% off and 85% right in sign). Trends between faces are barely tested. No measured case had a halogen, a precursor or a large ligand, or was on Mo or a compound.", "In all 26 whole reactions that were checked against tabulated enthalpies (of metal halides, carbonyls and RuO₄), all four methods put the way from the gaseous precursor to the film too far uphill, by a mean 1.6 to 1.9 eV a molecule (47% to 57% of the mean size). Their spread doesn't show this error, and how it's shared among the steps is unknown.", "A random 75 early fragments were searched again, about three times as hard and from another seed. In rev-vdW-DF2 that found a state over 0.1 eV lower (3% of a mean formation energy) in 6 of them, by at most 0.8 eV. The larger ones among them had had about 50 to 65 starts on PET-MAD, where later ones have 112."], "first_starts_that_became_something_else_on_PET-MAD": {"Al(CH3C(O)CC(CH3)O)* + H*": 4}, "formation_energy_eV": {"reaction": "Al(solid) + 5 CH4(g) + 2 H2O(g) → Al(acac)* + 8.5 H2(g)", "rev-vdW-DF2": 1.58, "r²SCAN+rVV10": 1.95, "optB88-vdW": 1.29, "RPBE": 3.2, "range": "1.91 eV, 95% of their mean size (0.66 eV without RPBE)", "signs": "agree"}, "in_rev-vdW-DF2": {"bonded": "Al to 2 Al and 2 Ir", "bonds_to_the_slab_Å": {"Al1–Ir(s)": [2.45, 2.51], "Al1–Al(s)": [2.91, 2.93]}, "own_bonds_Å": {"C2–C6": 1.49, "Al1–O7": 1.83, "C6–O7": 1.3, "C6–C8": 1.4, "C8–C10": 1.4, "C10–C11": 1.49, "Al1–O15": 1.83, "C10–O15": 1.3}, "bader_charge_e": 1.26, "bader_charges_e": {"Al1": 2.19, "C2": 0.02, "C6": 0.73, "O7": -1.31, "C8": -0.04, "C10": 0.73, "C11": 0.01, "O15": -1.31}, "work_function_eV": {"clean": 5.22, "with_it": 3.62}, "d_band_centre_of_the_bonded_atoms_when_clean_eV": -1.69, "largest_move_of_a_slab_atom_Å": 0.13, "wavenumbers_cm-1": "14i 13 34 91 98 114 128 153 161 169 226 263 367 394 411 537 541 606 643 691 784 935 938 1003 1007 1015 1019 1171 1283 1340 1346 1360 1412 1414 1427 1430 1523 1525 2934 2942 2997 3000 3055 3056 3121", "structure_Å": "Al1 0.00 0.00 1.82; C2 0.96 -2.69 4.73; H3 1.10 -3.49 3.98; H4 1.97 -2.36 5.01; H5 0.43 -3.09 5.60; C6 0.23 -1.57 4.08; O7 0.86 -0.99 3.10; C8 -1.05 -1.18 4.50; H9 -1.52 -1.73 5.31; C10 -1.74 -0.08 3.96; C11 -3.08 0.35 4.47; H12 -3.40 -0.22 5.35; H13 -3.05 1.42 4.71; H14 -3.81 0.22 3.66; O15 -1.27 0.63 2.98; Al(s) -1.80 1.24 -0.10; Al(s) 1.79 -1.30 -0.10; Ir(s) -0.87 -1.26 -0.17; Ir(s) 0.86 1.18 -0.14"}, "run_times": ["a search for a fragment's poses with the learned potential PET-MAD (79 atoms): 637 s on 16 vCPUs (AMD EPYC).", "relaxations with a learned potential, and not DFT (79 atoms): 21 s on one shared H100.", "rev-vdW-DF2 relaxation of a slab, 6 runs (64 to 79 atoms): 18 to 1,854 s each on 16 vCPUs (AMD EPYC, Intel Xeon).", "rev-vdW-DF2 single point on a slab, with a search for lower electronic states, 3 runs (64 to 79 atoms): 29 to 277 s each on 16 vCPUs (AMD EPYC).", "r²SCAN+rVV10 single point on a slab, with a search for lower electronic states, 2 runs (64 to 79 atoms): 106 to 155 s each on 16 vCPUs (AMD EPYC, Intel Xeon).", "optB88-vdW single point on a slab, with a search for lower electronic states, 2 runs (64 to 79 atoms): 46 to 58 s each on 16 vCPUs (AMD EPYC).", "RPBE single point on a slab, with a search for lower electronic states, 2 runs (64 to 79 atoms): 41 to 87 s each on 16 vCPUs (AMD EPYC, Intel Xeon).", "rev-vdW-DF2 force constants of an adsorbate by finite differences in the DFT code, 3 runs (79 atoms): 320 to 620 s each on 16 vCPUs (AMD EPYC, Intel Xeon)."]}